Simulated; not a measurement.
{"series": "Liners between Mo(110) and Cu(111)", "what_changes": "the liner, which is one sheet, a film of about 1 nm, or a few such films", "about": "These values are gathered from the members' own records, and the series may have further members that aren't given here. A pair of members is compared in the methods that have both. The methods disagree on it if two put it in opposite orders, each by more than any stated margin, and it's otherwise too close to tell if one is within that margin. Signs are counted likewise. A percentage is null where the mean size is within the margin. Agreement between methods doesn't show that they're right.", "quantities": [{"quantity": "the specific resistance at 300 K, in fΩ m²", "methods_and_checks": [{"for": ["4 atomic planes of Ta(110)", "4 atomic planes of Ti(0001)", "7 atomic planes of N-terminated TiN(111)", "7 atomic planes of Ta-terminated rock-salt TaN(111)", "one sheet of graphene"], "about": "Landauer transmission at zero bias between perfect leads, by plane-wave DFT, with every method on one structure. The value is 1/G − (1/G₁ + 1/G₂)/2, where G₁ and G₂ are the ballistic conductances of the two leads alone. This method missed its lab check. On sharp joins of 27 pairs of elemental metals, the main method differed from the resistances measured in cold, mostly sputtered multilayers by a factor of 1.8 on average, with 16 too high, and several off by over threefold. A magnet counted by a quarter of the sum of its two spins' resistances. Without the 4 pairs that mix most in those samples the mean factor was 1.6. Where two pairs' measurements differ by over 75%, it ordered them rightly 83% of the time. Through a layer of h-BN it was many orders of magnitude under the one measurement, whose transferred sheet may not have been in clean contact. We found no usable measurement for a conducting liner, a residue or a compound's join."}, {"for": ["about 10 Å of melt-quenched TaN"], "about": "Landauer transmission at zero bias between perfect leads, by plane-wave DFT, with every method on one structure. The value is 1/G − (1/G₁ + 1/G₂)/2, where G₁ and G₂ are the ballistic conductances of the two leads alone. Each quenched film is another random sample. In our first ten, a film's three samples spanned a median 19% in resistance, and 5% (but up to 42%) in rigid work. So a difference of that size between members may be chance, however well the methods agree on it. This method missed its lab check. On sharp joins of 27 pairs of elemental metals, the main method differed from the resistances measured in cold, mostly sputtered multilayers by a factor of 1.8 on average, with 16 too high, and several off by over threefold. A magnet counted by a quarter of the sum of its two spins' resistances. Without the 4 pairs that mix most in those samples the mean factor was 1.6. Where two pairs' measurements differ by over 75%, it ordered them rightly 83% of the time. Through a layer of h-BN it was many orders of magnitude under the one measurement, whose transferred sheet may not have been in clean contact. We found no usable measurement for a conducting liner, a residue or a compound's join."}], "members": [{"member": "4 atomic planes of Ta(110)", "note": "7:7:9 cells of Mo:Ta:Cu, with their closest rows 0° and 6° apart and strains of up to 3.9%. Other forms, in r²SCAN: 2.21 (0.02 J/m² higher).", "r²SCAN": 2.12, "PBEsol": 2.05, "LAK": 2.18}, {"member": "4 atomic planes of Ti(0001)", "note": "10:9:12 cells of Mo:Ti:Cu, with their closest rows 0° and 29° apart and strains of up to 1.9%. Other forms, in r²SCAN: 5.02 (0.01 J/m² higher).", "r²SCAN": 5.03, "PBEsol": 4.38, "LAK": 5.79}, {"member": "7 atomic planes of N-terminated TiN(111)", "note": "10:9:12 cells of Mo:TiN:Cu, with their closest rows of metal atoms 0° and 29° apart and strains of up to 1.9%. Other forms, in r²SCAN: 5.31 (0.02 J/m² higher).", "r²SCAN": 5.38, "PBEsol": 4.75, "LAK": 5.82}, {"member": "7 atomic planes of Ta-terminated rock-salt TaN(111)", "note": "10:9:12 cells of Mo:TaN:Cu, with their closest rows of metal atoms 0° and 29° apart and strains of up to 3.8%. Other forms, in r²SCAN: 2.83 (0.02 J/m² higher). These values are for the TaN's ideal Ta face. The lowest form that we found with N moved out from beneath such a face (3 N at the lower face and 3 N at the upper face, where each plane has 9 sites) is 0.52 J/m² lower in r²SCAN (5% of the two interfaces' summed works). Its resistance in fΩ m² is 3.1 in r²SCAN, 2.85 in PBEsol and 3.29 in LAK.", "r²SCAN": 2.95, "PBEsol": 2.81, "LAK": 3.05}, {"member": "about 10 Å of melt-quenched TaN", "note": "11:14 cells of Mo:Cu, with their closest rows 4° apart and strains of up to 1.7%. The film is disordered, apart from any layering: in its most ordered slice of 16 heavy atoms, the strongest Bragg peak off the normal has 0.72 of a lattice's amplitude, against 0.69 for random places. Of its 32 N atoms, the lower lead bonds to 4 and the upper to 2. Other samples, in r²SCAN: 3.97 (0.31 J/m² higher) and 3.8 (0.42 J/m² higher).", "r²SCAN": 4.41, "PBEsol": 4.0, "LAK": 4.76}, {"member": "one sheet of graphene", "note": "7:9:9 cells of Mo:C:Cu, with their closest rows (zigzag in the sheet) 6° and 0° apart and strains of up to 2.4%. Other forms, in r²SCAN: 3.85 (0.01 J/m² higher).", "r²SCAN": 3.67, "PBEsol": 3.23, "LAK": 4.11}], "agreement": {"margin": 0.02, "all methods": {"on_each_member's_sign": {"agree": 6, "disagree": 0}, "on_each_pair's_order": {"agree": 15, "disagree": 0}}, "PBEsol against r²SCAN": {"on_each_member's_sign": {"agree": 6, "disagree": 0}, "on_each_pair's_order": {"agree": 15, "disagree": 0}, "mean_difference": -0.39, "mean_absolute_difference_as_percent_of_the_mean_size": 9.9, "mean_absolute_difference_in_changes_between_members_as_percent_of_their_mean_size": 18.9}, "LAK against r²SCAN": {"on_each_member's_sign": {"agree": 6, "disagree": 0}, "on_each_pair's_order": {"agree": 15, "disagree": 0}, "mean_difference": 0.358, "mean_absolute_difference_as_percent_of_the_mean_size": 9.1, "mean_absolute_difference_in_changes_between_members_as_percent_of_their_mean_size": 19.8}}}, {"quantity": "the work of adhesion (the least, where several interfaces were parted), in J/m²", "methods_and_checks": ["Plane-wave DFT, at 0 K, with the other methods as single points. Works of adhesion missed our lab check, on 12 similar pairs, nearly all with Cu. Clean cells at 0 K differed from the measurements, most of which were made hot, by 99% of their size on average (10 too high)."], "members": [{"member": "4 atomic planes of Ta(110)", "note": "7:7:9 cells of Mo:Ta:Cu, with their closest rows 0° and 6° apart and strains of up to 3.9%.", "r²SCAN": 3.64, "PBEsol": 3.77, "RPBE": 2.91}, {"member": "4 atomic planes of Ti(0001)", "note": "10:9:12 cells of Mo:Ti:Cu, with their closest rows 0° and 29° apart and strains of up to 1.9%.", "r²SCAN": 3.32, "PBEsol": 3.61, "RPBE": 2.72}, {"member": "7 atomic planes of N-terminated TiN(111)", "note": "10:9:12 cells of Mo:TiN:Cu, with their closest rows of metal atoms 0° and 29° apart and strains of up to 1.9%.", "r²SCAN": 2.06, "PBEsol": 2.36, "RPBE": 1.12}, {"member": "7 atomic planes of Ta-terminated rock-salt TaN(111)", "note": "10:9:12 cells of Mo:TaN:Cu, with their closest rows of metal atoms 0° and 29° apart and strains of up to 3.8%. These values are for the TaN's ideal Ta face. The lowest form that we found with N moved out from beneath such a face (3 N at the lower face and 3 N at the upper face, where each plane has 9 sites) is 0.52 J/m² lower in r²SCAN (5% of the two interfaces' summed works). Parting that form where it has such N takes 4.36 and 2.51 J/m² in r²SCAN, counted to bare TaN that keeps the moved N, and not to the ideal bare face, which mostly lies higher.", "r²SCAN": 3.97, "PBEsol": 4.16, "RPBE": 3.21}, {"member": "one sheet of graphene", "note": "7:9:9 cells of Mo:C:Cu, with their closest rows (zigzag in the sheet) 6° and 0° apart and strains of up to 2.4%.", "r²SCAN+rVV10": 0.69, "rev-vdW-DF2": 0.51, "vdW-DF-cx": 0.63}], "agreement": {"margin": 0.05, "all methods": {"on_each_member's_sign": {"agree": 5, "disagree": 0}, "on_each_pair's_order": {"agree": 6, "disagree": 0}}, "PBEsol against r²SCAN": {"on_each_member's_sign": {"agree": 4, "disagree": 0}, "on_each_pair's_order": {"agree": 6, "disagree": 0}, "mean_difference": 0.227, "mean_absolute_difference_as_percent_of_the_mean_size": 7.0, "mean_absolute_difference_in_changes_between_members_as_percent_of_their_mean_size": 10.1}, "RPBE against r²SCAN": {"on_each_member's_sign": {"agree": 4, "disagree": 0}, "on_each_pair's_order": {"agree": 6, "disagree": 0}, "mean_difference": -0.757, "mean_absolute_difference_as_percent_of_the_mean_size": 23.3, "mean_absolute_difference_in_changes_between_members_as_percent_of_their_mean_size": 17.4}}}]}